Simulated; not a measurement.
{"formula": "SmMnSbO", "space_group": "P4/nmm", "property": "electronic permittivity and Born charges", "method": {"name": "HSE06 perturbation theory, with the ions held, on the structure from r²SCAN, in its magnetic order", "program": "our DFT code", "known_error": "In our tests of HSE06 on 15 magnetic insulators, beside four in which it gave no value or didn't finish, the electronic permittivity was typically 6% from the measured one, and no crystal's mean error was much over 10%, except in two compounds of Eu, whose values were 20 and 51% too high, but no tested crystal had 4f in the core."}, "notes": ["The structure's stability wasn't tested in HSE06.", "The values leave out spin–orbit coupling.", "The remaining notes are on the crystal's structure and ground state.", "Sm is calculated as trivalent, with its 4f electrons held in the core, so their moment and levels are left out. Its PAW file is pslibrary's, regenerated with an added f projector that was set by agreement with VASP.", "Sm's empty 4f level may really lie below the conduction band, and narrow the gap.", "The ground state's values with spin–orbit coupling are our DFT code's without it, plus the changes that VASP finds in r²SCAN, since our DFT code can't add it with our PAW files that hold 4f electrons in the core.", "r²SCAN can choose the wrong magnetic order, or give one to a crystal that really has none."], "caution": "Some of these results are doubtful; see the notes after them.", "structure": {"origin_choice": 2, "cell": {"a": 4.135, "c": 9.51}, "sites": [["Sm", "2c", 0.25, 0.25, 0.3866], ["Mn", "2a", 0.75, 0.25, 0], ["Sb", "2c", 0.25, 0.25, 0.8154], ["O", "2b", 0.75, 0.25, 0.5]], "relaxed_in": "r²SCAN", "starting_structure": "a calculated one from the Materials Project"}, "values": {"electronic_permittivity": null, "refractive_index": null, "principal_refractive_indices": null, "birefringence": null, "reflectance_below_the_gap": null, "electronic_polarisability_Å3_per_formula_unit": null, "electronic_permittivity_tensor": null, "born_charges_e": null}, "ground_state": {"method": "r²SCAN", "program": "our DFT code", "energy_above_hull_meV_per_atom": 0, "magnetic_order_without_4f_moments": "antiferromagnetic"}, "notes_on_the_results": {"notes": ["The field's first k-mesh was too coarse, so HSE06's response is from a finer one.", "The numbers that follow are only as calculated, and are too unsure to count as results. The response to a field didn't converge with the k-points of our usual mesh, nor with those of a finer one.", "Electronic permittivity ε∞, with the ions held: 9.66 in the plane of a and b and 7.46 along c, with a mean of 8.92. Well below the gap and above the vibrations, the mean gives a refractive index of 2.987, and the birefringence is 0.377, with the lower index for a field along c.", "Born charges in e, as means over directions: Sm +4.76, Mn +0.91 (principal values +0.51, +1.10 and +1.10), Sb −2.24 (principal values −2.50, −2.50 and −1.71), O −3.43 (principal values −3.95, −3.16 and −3.16).", "Where the gap without exact exchange is narrow or closed, as it is here, HSE06's electronic permittivity can be far off.", "The remaining notes are on the crystal's structure and ground state.", "Without a U, the gap in r²SCAN of a compound with moments on an open d shell can be several times too narrow."]}, "run_times": {"this_property": ["Our DFT code, HSE06 single point (8 atoms, 64 k-points, spin-polarised): 2.3 min on 16 vCPUs (Intel Xeon).", "Our DFT code, HSE06 DFPT permittivity and Born charges with their ground state, 2 runs (8 atoms, spin-polarised): 8.0 min (64 k-points) and 21 min (216 k-points) on 32 vCPUs (Intel Xeon).", "Our DFT code, PBEsol+U single point, 2 runs (8 atoms, spin-polarised): 15 s (64 k-points) and 44 s (256 k-points) on 4 vCPUs (Intel Xeon).", "Our DFT code, PBEsol+U single point with band energies, 2 runs (8 atoms, 256 k-points, spin-polarised): 46 s (bands at 20 k-points) and 63 s (bands at 92 k-points) on 4 vCPUs (Intel Xeon).", "Together these used 16 vCPU-hours."]}}